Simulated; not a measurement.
{"series": "Responses to fields and strains: ZrO2 with n Si on cation sites, in a cell of 32 formula units, as a (001) film at 0% strain", "what_changes": "the number n", "about": "These values are gathered from the members' own records, and the series may have further members that aren't given here. A pair of members is compared in the methods that have both. The methods disagree on it if two put it in opposite orders, each by more than any stated margin, and it's otherwise too close to tell if one is within that margin. Signs are counted likewise. A percentage is null where the mean size is within the margin. Agreement between methods doesn't show that they're right.", "quantities": [{"quantity": "the tetragonal phase's static permittivity normal to the film, with its fourfold axis in the film's plane", "methods_and_checks": ["DFT, for one domain at 0 K, from structures that the learned potential PET-MAD proposed. Each functional has its own relaxations. Against measurements, the static permittivity of stress-free cells in r²SCAN+rVV10 had errors of −31 to +145% (8 values) in HfO2 and its alloys and −11 to +27% (6 values) in ZrO2 and its alloys."], "members": [{"member": "n = 0 (Zr32O64)", "r²SCAN+rVV10": 69.7, "r²SCAN": 81.7, "PBEsol": 76.4, "LDA": 58.3}, {"member": "n = 2 (Zr30Si2O64)", "note": "In every method the tetragonal cell has distorted with the cell's own period, and only 53% of the Hf and Zr that could have eight bonds keep them. That can halve its permittivity.", "r²SCAN+rVV10": 41.2, "r²SCAN": 46.8, "PBEsol": 45.1, "LDA": 36.9}], "agreement": {"margin": 0.6, "all methods": {"on_each_member's_sign": {"agree": 2, "disagree": 0}, "on_each_pair's_order": {"agree": 1, "disagree": 0}}, "r²SCAN against r²SCAN+rVV10": {"on_each_member's_sign": {"agree": 2, "disagree": 0}, "on_each_pair's_order": {"agree": 1, "disagree": 0}, "mean_difference": 8.8, "mean_absolute_difference_as_percent_of_the_mean_size": 15.9, "mean_absolute_difference_in_changes_between_members_as_percent_of_their_mean_size": 22.5}, "PBEsol against r²SCAN+rVV10": {"on_each_member's_sign": {"agree": 2, "disagree": 0}, "on_each_pair's_order": {"agree": 1, "disagree": 0}, "mean_difference": 5.3, "mean_absolute_difference_as_percent_of_the_mean_size": 9.6, "mean_absolute_difference_in_changes_between_members_as_percent_of_their_mean_size": 9.8}, "LDA against r²SCAN+rVV10": {"on_each_member's_sign": {"agree": 2, "disagree": 0}, "on_each_pair's_order": {"agree": 1, "disagree": 0}, "mean_difference": -7.85, "mean_absolute_difference_as_percent_of_the_mean_size": 14.2, "mean_absolute_difference_in_changes_between_members_as_percent_of_their_mean_size": 24.9}}}, {"quantity": "the monoclinic phase's static permittivity normal to the film, with its long axis (when stress-free) along the film's normal and its twofold axis in the film's plane", "methods_and_checks": ["DFT, for one domain at 0 K, from structures that the learned potential PET-MAD proposed. Each functional has its own relaxations. Against measurements, the static permittivity of stress-free cells in r²SCAN+rVV10 had errors of −31 to +145% (8 values) in HfO2 and its alloys and −11 to +27% (6 values) in ZrO2 and its alloys."], "members": [{"member": "n = 0 (Zr32O64)", "r²SCAN+rVV10": 16.4, "r²SCAN": 16.8, "PBEsol": 17.0, "LDA": 16.0}, {"member": "n = 2 (Zr30Si2O64)", "r²SCAN+rVV10": 17.1, "r²SCAN": 17.5, "PBEsol": 17.8, "LDA": 16.8}], "agreement": {"margin": 0.2, "all methods": {"on_each_member's_sign": {"agree": 2, "disagree": 0}, "on_each_pair's_order": {"agree": 1, "disagree": 0}}, "r²SCAN against r²SCAN+rVV10": {"on_each_member's_sign": {"agree": 2, "disagree": 0}, "on_each_pair's_order": {"agree": 1, "disagree": 0}, "mean_difference": 0.4, "mean_absolute_difference_as_percent_of_the_mean_size": 2.4, "mean_absolute_difference_in_changes_between_members_as_percent_of_their_mean_size": 0.0}, "PBEsol against r²SCAN+rVV10": {"on_each_member's_sign": {"agree": 2, "disagree": 0}, "on_each_pair's_order": {"agree": 1, "disagree": 0}, "mean_difference": 0.65, "mean_absolute_difference_as_percent_of_the_mean_size": 3.9, "mean_absolute_difference_in_changes_between_members_as_percent_of_their_mean_size": 14.3}, "LDA against r²SCAN+rVV10": {"on_each_member's_sign": {"agree": 2, "disagree": 0}, "on_each_pair's_order": {"agree": 1, "disagree": 0}, "mean_difference": -0.35, "mean_absolute_difference_as_percent_of_the_mean_size": 2.1, "mean_absolute_difference_in_changes_between_members_as_percent_of_their_mean_size": 14.3}}}]}